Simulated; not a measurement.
{"formula": "CdSiP2", "space_group": "I-42d", "property": "core-level shift in X-ray photoemission", "of": {"line": "P 2p", "reference": "CoP, in space group 62"}, "method": {"name": "r²SCAN without spin–orbit coupling, with a core electron taken out of one atom in a supercell of 64 atoms, and the valence electrons relaxed (ΔSCF). Our own script subtracts the reference crystal's result", "program": "VASP 6.6.1, with our DFT code and pydefect 0.10.1 for a charged supercell's images", "known_error": "In our tests on 31 lines of mostly covalent crystals with a gap and no oxygen or halogen, it missed the measured shifts by 0.3 eV on average, usually too high, and by about 0.9 in diamond, AlN and ZnS, while in ionic oxides most shifts were about 1 eV too high."}, "notes": ["The hole leaves the supercell charged. The screening part includes a correction of +0.19 eV for its periodic images, with the electrons' permittivity of 9.4 to 9.7 that our DFT code gives in r²SCAN.", "Counted from the valence band's top, as the known error's measurements of such crystals are too, a shift tells as much of that top as of the atom's charge. Counted from the Fermi level, as most spectra are, the line would lie higher by up to that top's real distance from the conduction band. The top is r²SCAN's, whose error differs between kinds of state, so a small shift between two crystals with unlike tops may be the functional's.", "A positive shift is a higher binding energy than the reference's. The initial-state part is from the level's depth in the ground state, and the screening part is positive where the hole is screened less well than in the reference. Satellites, vibrations and surfaces are left out.", "The level's depth is from the crystal's own cell, and the screening part from two runs of the supercell with the same settings, with the hole and without. There the hole's atom is a species of its own, and the others may have softer PAW files.", "The reference was calculated at its measured structure.", "The remaining notes are on the crystal's structure and ground state.", "The gap in r²SCAN is typically 20 to 30% too narrow, by our tests."], "values": {"binding_energy_from_the_valence_band_top_eV": 127.84, "binding_energy_shift_eV": -1.66, "initial_state_part_eV": -2.17, "screening_part_eV": 0.51, "counted_from": "the valence band's top", "reference_counted_from": "the Fermi level"}, "structure": {"cell": {"a": 5.694, "c": 10.482}, "sites": [["Cd", "4a", 0, 0, 0], ["Si", "4b", 0, 0, 0.5], ["P", "8d", 0.2962, 0.25, 0.125]], "relaxed_in": "r²SCAN", "starting_structure": "a calculated one from the Open Quantum Materials Database"}, "ground_state": {"method": "r²SCAN", "program": "our DFT code", "energy_above_hull_meV_per_atom": 0, "magnetic_order": "none"}, "run_times": {"this_property": ["Our DFT code, r²SCAN DFPT permittivity and Born charges with their ground state (8 atoms, 5×5×5 k-mesh, 5×5×5 k-mesh for the density and further k-points of its own for the field's response): 12 s on 16 vCPUs (AMD EPYC).", "pydefect, image-charge correction: 1 s on 4 vCPUs (AMD EPYC).", "Its runs, timed or not, include those on its reference."]}}